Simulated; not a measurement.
{"formula": "NaMg(SO4)F", "space_group": "C2/c", "property": "phonon spectrum", "method": {"name": "harmonic phonons by finite displacements in r²SCAN", "program": "The DFT code for the forces and phonopy 4.13 for the interpolation, with our own scripts for the force constants and sums", "known_error": "In our tests of r²SCAN on insulators without moments, the highest optical frequency at Γ, without any longitudinal shift, was typically 1.3% from the measured one (91 crystals) and the entropy at 298 K 1.2% (62), with nine in ten within about 6 and 4%, but one soft polar mode was 30% too low."}, "notes": ["The force constants are from frozen waves at 6 distinct wavevectors, on a superlattice that is at least 10 Å across.", "The LO–TO splitting is from Born charges and ε∞ found by perturbation theory with r²SCAN.", "The optical frequencies at Γ are without the shift of the longitudinal modes.", "The sums over the modes are given whether or not the crystal survives to each temperature, and leave out anharmonicity and thermal expansion.", "An instability between the calculated wavevectors could be missed, as could a weak one to a uniform strain.", "The Debye temperature is that of a Debye spectrum with the same mean frequency, and can lie far from the usual one, which rests on the sound waves.", "Wavevectors q are in the reciprocal axes of the conventional cell. After ≡ comes the shortest equivalent one.", "The remaining notes are on the crystal's structure and ground state.", "The gap in r²SCAN is typically 20 to 30% too narrow, by our tests."], "caution": "Some of these results are doubtful; see the notes after them.", "values": {"has_imaginary_modes": false, "highest_frequency_cm-1": 1214, "optical_frequencies_at_gamma_cm-1": [59, 61, 105, 133, 137, 138, 138, 159, 174, 202, 219, 226, 227, 233, 235, 237, 246, 248, 269, 277, 293, 311, 338, 358, 442, 453, 481, 494, 503, 548, 599, 622, 625, 629, 630, 630, 634, 1001, 1002, 1096, 1105, 1106, 1117, 1127, 1167], "highest_longitudinal_frequency_at_gamma_cm-1": 1214, "frequencies_at_zone_boundary_cm-1": {"q = (1, 0, 0) ≡ (0, 1, 0)": [50, 63, 99, 113, 118, 125, 137, 138, 166, 168, 174, 179, 196, 204, 206, 212, 223, 228, 239, 249, 259, 266, 272, 306, 336, 350, 364, 441, 449, 480, 501, 507, 558, 597, 623, 627, 630, 632, 632, 638, 998, 1001, 1101, 1110, 1132, 1138, 1147, 1198], "q = (1/2, 1/2, 0)": [54, 66, 86, 107, 116, 129, 141, 150, 159, 162, 164, 178, 187, 195, 198, 200, 218, 223, 238, 245, 256, 269, 275, 295, 336, 369, 388, 445, 445, 485, 491, 513, 538, 608, 622, 624, 631, 632, 634, 642, 1000, 1002, 1095, 1117, 1125, 1131, 1139, 1207], "q = (1/2, 1/2, 1/2)": [64, 72, 89, 114, 122, 124, 147, 150, 163, 164, 169, 172, 186, 188, 196, 207, 225, 228, 239, 251, 278, 283, 308, 309, 324, 329, 395, 410, 442, 452, 482, 496, 597, 608, 610, 623, 625, 633, 642, 643, 1000, 1002, 1092, 1112, 1120, 1125, 1152, 1202], "q = (0, 0, 1/2)": [68, 68, 76, 76, 105, 105, 130, 130, 156, 156, 172, 172, 193, 193, 218, 218, 229, 229, 241, 241, 284, 284, 314, 314, 324, 324, 388, 388, 451, 451, 489, 489, 608, 608, 625, 625, 633, 633, 634, 634, 1002, 1002, 1099, 1099, 1118, 1118, 1185, 1185], "q = (1, 0, 1/2) ≡ (0, 1, 1/2)": [71, 71, 117, 117, 127, 127, 140, 140, 157, 157, 181, 181, 202, 202, 218, 218, 221, 221, 237, 237, 286, 286, 295, 295, 329, 329, 400, 400, 444, 444, 492, 492, 608, 608, 616, 616, 628, 628, 635, 635, 1000, 1000, 1104, 1104, 1136, 1136, 1172, 1172]}, "dispersion_cm-1": {"(ζ, 0, 0)": {"ζ = 0": [0, 0, 0, 59, 61, 105, 133, 138, 138, 147, 159, 190, 203, 219, 227, 227, 233, 235, 237, 248, 249, 269, 280, 311, 338, 358, 395, 442, 453, 481, 494, 503, 548, 606, 622, 625, 629, 630, 632, 638, 1001, 1003, 1096, 1105, 1109, 1127, 1167, 1205], "ζ = 1/2*": [55, 68, 85, 93, 116, 129, 136, 144, 155, 165, 167, 171, 181, 186, 210, 211, 225, 235, 244, 247, 254, 285, 286, 318, 329, 343, 362, 444, 447, 485, 492, 514, 539, 609, 612, 629, 630, 633, 637, 637, 999, 1002, 1100, 1112, 1128, 1136, 1150, 1193], "ζ = 1": [50, 63, 99, 113, 118, 125, 137, 138, 166, 168, 174, 179, 196, 204, 206, 212, 223, 228, 239, 249, 259, 266, 272, 306, 336, 350, 364, 441, 449, 480, 501, 507, 558, 597, 623, 627, 630, 632, 632, 638, 998, 1001, 1101, 1110, 1132, 1138, 1147, 1198]}, "(0, ζ, 0)": {"ζ = 0": [0, 0, 0, 59, 61, 105, 133, 137, 138, 138, 159, 174, 202, 219, 226, 227, 233, 235, 238, 246, 248, 277, 287, 293, 328, 358, 411, 442, 463, 481, 496, 503, 555, 599, 622, 629, 630, 630, 634, 635, 1002, 1002, 1096, 1105, 1106, 1117, 1167, 1214], "ζ = 1/2*": [33, 48, 63, 73, 113, 132, 138, 152, 155, 160, 165, 182, 193, 195, 196, 210, 217, 223, 237, 246, 260, 278, 284, 297, 332, 360, 400, 441, 452, 481, 499, 505, 555, 596, 623, 624, 631, 633, 635, 637, 999, 1003, 1095, 1108, 1120, 1134, 1150, 1207], "ζ = 1": [50, 63, 99, 113, 118, 125, 137, 138, 166, 168, 174, 179, 196, 204, 206, 212, 223, 228, 239, 249, 259, 266, 272, 306, 336, 350, 364, 441, 449, 480, 501, 507, 558, 597, 623, 627, 630, 632, 632, 638, 998, 1001, 1101, 1110, 1132, 1138, 1147, 1198]}, "(0, 0, ζ)": {"ζ = 0": [0, 0, 0, 59, 95, 105, 133, 138, 138, 144, 159, 175, 207, 219, 227, 233, 233, 235, 237, 246, 248, 269, 290, 311, 332, 338, 358, 442, 453, 481, 494, 503, 548, 606, 622, 625, 629, 630, 633, 666, 1001, 1003, 1096, 1105, 1108, 1127, 1167, 1200], "ζ = 1/4*": [43, 49, 63, 71, 96, 111, 123, 136, 145, 153, 160, 174, 200, 208, 222, 223, 231, 232, 239, 244, 275, 275, 289, 315, 330, 334, 363, 439, 445, 464, 483, 496, 583, 607, 619, 627, 628, 631, 633, 657, 1001, 1002, 1097, 1101, 1112, 1124, 1173, 1196], "ζ = 1/2": [68, 68, 76, 76, 105, 105, 130, 130, 156, 156, 172, 172, 193, 193, 218, 218, 229, 229, 241, 241, 284, 284, 314, 314, 324, 324, 388, 388, 451, 451, 489, 489, 608, 608, 625, 625, 633, 633, 634, 634, 1002, 1002, 1099, 1099, 1118, 1118, 1185, 1185]}}, "density_of_states": {"bin_width_cm-1": 100, "percent_of_modes": [7, 22, 19, 8, 10, 3, 14, 0, 0, 1, 4, 10, 1]}, "mean_frequency_cm-1": 449, "mean_frequency_by_element_cm-1": {"Na": 168, "Mg": 331, "S": 694, "O": 517, "F": 329}, "debye_temperature_of_the_mean_frequency_K": 861, "widest_gap_cm-1": 326, "branch_groups": [{"branches": 32, "range_cm-1": [0, 514], "kinetic_energy_percent": {"O": 44, "Na": 19, "F": 16, "Mg": 15}}, {"branches": 8, "range_cm-1": [538, 672], "kinetic_energy_percent": {"O": 59, "S": 16, "Mg": 13, "F": 12}}, {"branches": 2, "range_cm-1": [998, 1004], "kinetic_energy_percent": {"O": 99}}, {"branches": 6, "range_cm-1": [1092, 1214], "kinetic_energy_percent": {"O": 55, "S": 44}}], "zero_point_energy_meV_per_atom": 83.4, "vibrational_free_energy_meV_per_atom": {"50 K": 83, "100 K": 82, "200 K": 73, "298 K": 57, "600 K": -25, "1000 K": -185}, "vibrational_entropy_J_per_K_mol_atoms": {"50 K": 1.3, "100 K": 4.9, "200 K": 12.4, "298 K": 18.6, "600 K": 32.4, "1000 K": 44.1}, "isochoric_heat_capacity_J_per_K_mol_atoms": {"50 K": 2.9, "100 K": 7.8, "200 K": 13.8, "298 K": 17.2, "600 K": 21.9, "1000 K": 23.7}, "isochoric_specific_heat_at_298_K_J_per_g_K": 0.849, "mean_on_site_force_constant_N_per_m": {"Na": 52, "Mg": 191, "S": 1259, "O": 367, "F": 152}, "rms_displacement_along_one_axis_at_298_K_Å": null, "rms_displacement_along_one_axis_at_0_K_Å": null, "rms_displacement_by_axis_at_298_K_Å": null}, "structure": {"cell": {"a": 6.633, "b": 8.569, "c": 7.043, "beta": 114.13}, "sites": [["Na", "4e", 0, 0.3305, 0.25], ["Mg", "4a", 0, 0, 0], ["S", "4e", 0, 0.677, 0.25], ["O", "8f", 0.0994, 0.2238, 0.638], ["O", "8f", 0.1697, 0.4252, 0.9015], ["F", "4e", 0, 0.0791, 0.25]], "relaxed_in": "r²SCAN", "starting_structure": "a calculated one from the Materials Project"}, "ground_state": {"method": "r²SCAN", "program": "dft", "energy_above_hull_meV_per_atom": 0, "magnetic_order": "none"}, "notes_on_the_results": {"notes": ["No mode is imaginary at the wavevectors that were calculated. Between them the interpolation dips to 7i cm⁻¹ in a few modes, which is probably its own error. Calculated directly at q = (0, 1/4, 0), where it gave 7i, the lowest mode is 28 cm⁻¹.", "The zone's boundary is listed only where a wave doubles the cell. The softest mode there has 90% of its kinetic energy on Na, and moves the atoms mostly along c. Na moves furthest.", "The displacements are unsettled and may be far off, and the sums at 50 to 200 K are less sure than the rest, since they rest on the longest waves, which the interpolation makes too soft.", "The dispersion's lines are in the reciprocal axes of the conventional cell, and run from Γ up to the wave that doubles the primitive cell. A point with * is interpolated, which is least sure for the lowest branches, and can make a real mode imaginary. At ζ = 0 the longitudinal modes have their shift for that direction. Here the interpolation may well make the lowest modes too soft."]}, "run_times": {"this_property": ["r²SCAN single point, 32 runs (16 atoms): from 10 s to 17 s (both of those: 64 k-points) on 4 vCPUs (AMD EPYC), summing to 7.9 min.", "r²SCAN single point, 104 runs: from 5 s (32 atoms, 32 k-points) to 89 s (128 atoms, 12 k-points) on 16 vCPUs, summing to 26 min.", "r²SCAN DFPT permittivity and Born charges with their ground state (16 atoms, 48 k-points, further k-points of its own for the field's response): 10 s on 16 vCPUs (AMD EPYC).", "phonopy, phonon spectrum and thermal properties from given force constants (16 atoms): 5 s on 4 vCPUs (AMD EPYC).", "phonopy, phonon density of states from given force constants (16 atoms): 3 s on 4 vCPUs (AMD EPYC).", "phonopy, phonon dispersion from given force constants (16 atoms): 2 s on 4 vCPUs (AMD EPYC).", "Together these used 7.7 vCPU-hours."]}}